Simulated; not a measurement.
{"formula": "Zr3TcZn2", "space_group": "P4/mmm", "property": "relaxed structure and formation energy", "method": {"name": "r²SCAN", "program": "dft", "known_error": "On alloys and other crystals with few anions or none in our tests, it missed measured formation enthalpies by 0.05 eV per atom and volumes by 1.5% on average. Its competing phases and elements may have used any of our builds. Put on one zero, their energies agreed within 0.13 meV per atom in nine of ten, but about one magnetic run in fifty ended in another state."}, "notes": ["A learned potential took the relaxation's first steps, and DFT finished it. No distortion of lower symmetry was looked for, except any that an order of spins or orbitals brings, so the crystal may be unstable against one.", "The hull is built from a list of measured and predicted phases of these elements, in the same method. Most of those were relaxed by a learned potential and then loosely by DFT, which in a few left the potential's cell as it was.", "In our tests the cohesive energies of 22 transition metals missed by 0.4 eV per atom on average, and a compound carries its elements' errors in proportion.", "The density takes Tc's mass number as 98.", "The states at the Fermi level are averaged over about 0.1 eV.", "A label such as Zr1 counts that element's sites, in the structure's order.", "The formation energy is relative to ω-Zr (lower in r²SCAN than its usual form), hcp Tc and hcp Zn.", "Our list of phases has no other structure of this formula, so none was compared.", "Technetium has no stable isotope, so this crystal is radioactive."], "values": {"formation_energy_eV_per_atom": -0.396, "energy_above_hull_meV_per_atom": 0, "cohesive_energy_eV_per_atom": 4.77, "band_gap_eV": 0.0, "states_at_fermi_level_per_eV_per_atom": 0.55, "unenhanced_sommerfeld_coefficient_mJ_per_K2_per_mol_of_atoms": 1.29, "density_g_per_cm3": 7.64, "volume_Å3_per_atom": 18.2, "magnetic_order": "none", "dimensions_of_bonding": 3, "is_polar": false, "nearest_neighbours_Å": {"Zr–Tc": 2.83, "Zr–Zn": 2.88}, "neighbours": {"Zr1": "8 Zn at 2.88 Å and 6 Zr at 3.34 Å", "Zr2": "4 Tc at 2.83 Å, 4 Zn at 2.90 Å and 6 Zr (1 at 3.12 and 5 at 3.34 Å)", "Tc": "8 Zr at 2.83 Å and 2 Zn at 3.25 Å", "Zn": "8 Zr (4 at 2.88 and 4 at 2.90 Å), 1 Tc at 3.25 Å and 5 Zn (1 at 3.32 and 4 at 3.34 Å)"}, "shortest_distances_of_other_pairs_Å": {"Tc–Tc": 3.34}, "lowest_mixture_of_other_formulas": [{"formula": "Zr4TcZn3", "space_group": "P4/mmm", "share_of_atoms": 0.667, "formation_energy_eV_per_atom": -0.378, "structure_is_from": "Alexandria"}, {"formula": "Zr2TcZn", "space_group": "P4/mmm", "share_of_atoms": 0.333, "formation_energy_eV_per_atom": -0.418, "structure_is_from": "Alexandria"}], "energy_above_that_mixture_meV_per_atom": -4}, "structure": {"cell": {"a": 3.337, "c": 9.806}, "sites": [["Zr", "1a", 0, 0, 0], ["Zr", "2g", 0, 0, 0.3411], ["Tc", "1d", 0.5, 0.5, 0.5], ["Zn", "2h", 0.5, 0.5, 0.169]], "relaxed_in": "r²SCAN", "before_relaxation": {"source": "a calculated one from the Open Quantum Materials Database", "space_group": "P4/mmm", "cell": {"a": 3.355, "c": 9.795}, "sites": [["Zr", "1a", 0, 0, 0], ["Zr", "2g", 0, 0, 0.3402], ["Tc", "1d", 0.5, 0.5, 0.5], ["Zn", "2h", 0.5, 0.5, 0.1688]]}}, "notes_on_the_results": {"notes": ["The relaxed crystal is itself among the listed phases, one from OQMD.", "No lower state came from starting with parallel or opposed spins."]}, "run_times": {"relaxation_and_ground_state": ["The learned potential PET-MAD, first guess at the structure, which DFT may not use (6 atoms): 15 s on 4 vCPUs (AMD EPYC).", "r²SCAN single point, 10 runs: from 4 s (6 atoms, 288 k-points, light settings) to 14 s (12 atoms, 144 k-points, spin-polarised, light settings) on 4 vCPUs (AMD EPYC), summing to 72 s.", "r²SCAN relaxation (6 atoms, 384 k-points, 5 steps): 7 s on 4 vCPUs (AMD EPYC).", "r²SCAN single point with band energies (6 atoms, 392 k-points, bands at 205 k-points): 8 s on 4 vCPUs (AMD EPYC).", "Together these used 6.8 vCPU-minutes."]}}